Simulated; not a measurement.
{"formula": "La2IrCu", "space_group": "Amm2", "property": "plasma frequency and Fermi velocity", "method": {"name": "r²SCAN", "program": "The DFT code and BoltzTraP2 26.3.1", "known_error": "In our tests on 28 metals, its plasma frequencies missed the measured ones by 13% in the median and were mostly too high, most of all in the magnets Fe and FeSn, at 1.7 and 2.6 times the measured."}, "notes": ["BoltzTraP2 interpolated the bands from 342 irreducible k-points. The sums over the Fermi surface are at 300 K, without spin–orbit coupling. The plasma frequency is Drude's, unscreened. All electrons are taken to have one mean free path λ, which isn't calculated. Correlations that make electrons heavier are left out."], "caution": "The crystal's structure or ground state is in some doubt; see the notes after the results.", "values": {"plasma_frequency_eV": 4.58, "rms_fermi_velocity_1e5_m_per_s": 4.85, "resistivity_times_mean_free_path_1e-16_ohm_m2": 12.0, "lowest_plasma_frequency_eV": 3.89, "highest_plasma_frequency_eV": 5.23, "resistivity_times_mean_free_path_along_best_axis_1e-16_ohm_m2": 9.17, "resistivity_times_mean_free_path_along_worst_axis_1e-16_ohm_m2": 17.3}, "structure": {"cell": {"a": 4.478, "b": 4.049, "c": 10.751}, "sites": [["La", "2a", 0, 0, 0], ["La", "2b", 0.5, 0, 0.2736], ["Ir", "2a", 0, 0, 0.7156], ["Cu", "2b", 0.5, 0, 0.5664]], "relaxed_in": "r²SCAN", "starting_structure": "a calculated one from the Open Quantum Materials Database"}, "ground_state": {"method": "r²SCAN", "program": "dft", "energy_above_hull_meV_per_atom": 39, "magnetic_order": "none"}, "notes_on_the_results": {"notes": ["The plasma frequency is 5.23 eV along a, 4.52 along b and 3.89 along c, with a root mean square of 4.58. On their own k-mesh, these sums have 0.83 states per eV and atom at the Fermi level.", "The resistivity times λ is 9.17 × 10⁻¹⁶ Ω m² along a, 12.1 along b and 17.3 along c, with a harmonic mean of 12.0.", "The remaining notes are on the crystal's structure and ground state.", "Another structure of this formula, one from OQMD in space group P2_1/m, lies 37 meV per atom below the crystal."]}, "run_times": {"this_property": ["r²SCAN single point with band energies, 3 runs (4 atoms, 480 k-points): from 28 s (bands at 150 k-points) to 35 s (bands at 320 k-points) on 4 vCPUs (Intel Xeon), summing to 96 s.", "BoltzTraP2, band interpolation and Boltzmann transport, 2 runs (4 atoms, 3 bands): 3 s (150 irreducible k-points) and 4 s (342 irreducible k-points) on 4 vCPUs (AMD EPYC).", "Together these used 6.9 vCPU-minutes."]}}